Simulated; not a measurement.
{"formula": "MgTaF6", "space_group": "P-1", "property": "magnetic ordering temperature, exchange couplings and magnons", "method": {"name": "r²SCAN fit to collinear orders' energies, with a classical Monte Carlo", "program": "The DFT code and UppASD 6.0.2", "known_error": "On insulators in our tests, it came within a quarter of the measured ordering temperature for 8 of 17, and was mostly too high."}, "notes": ["These values belong to the calculated collinear order, which may well not be the real one, and another order would have others.", "The couplings are from the energies of collinear orders, with the relaxed crystal held. 20 runs were made, in cells of up to 32 atoms. The k-meshes have 24 to 60 points.", "The model leaves out anisotropy, which can hold a collinear order against a small gain.", "The Curie–Weiss temperature is much rougher than an ordering temperature, and can have the wrong sign where couplings compete.", "A coupling's neighbours are the number of such pairs that an atom of its first site has, on average.", "With the same couplings, quantum spins S would have mean-field and Curie–Weiss temperatures (S + 1)/S times as large as these classical ones.", "The values leave out spin–orbit coupling.", "The remaining notes are on the crystal's structure and ground state.", "The magnetic orders were compared without spin–orbit coupling, which is strong on Ta, and can change which is lowest.", "r²SCAN can choose the wrong magnetic order, or give one to a crystal that really has none."], "caution": "Some of these results are doubtful; see the notes after them.", "values": {"curie_temperature_K": null, "mean_field_temperature_K": null, "curie_weiss_temperature_K": 0.54, "model_keeps_the_order": false, "magnon_bandwidth_meV": null, "mean_spins_with_what_they_induce_μB": {"Ta": 1.0}, "chief_couplings": [{"pair": "Ta–Ta", "distance_Å": 5.11, "neighbours": 2, "J_meV": 0.05}, {"pair": "Ta–Ta", "distance_Å": 5.22, "neighbours": 2, "J_meV": 0.03}, {"pair": "Ta–Ta", "distance_Å": 5.33, "neighbours": 2, "J_meV": 0.0}, {"pair": "Ta–Ta", "distance_Å": 5.49, "neighbours": 2, "J_meV": 0.06}, {"pair": "Ta–Ta", "distance_Å": 5.67, "neighbours": 2, "J_meV": 0.0}, {"pair": "Ta–Ta", "distance_Å": 5.69, "neighbours": 2, "J_meV": -0.07}, {"pair": "Ta–Ta", "distance_Å": 7.56, "neighbours": 2, "J_meV": 0.0}]}, "structure": {"cell": {"a": 5.106, "b": 5.22, "c": 5.328, "alpha": 65.07, "beta": 66.1, "gamma": 64.24}, "sites": [["Mg", "1a", 0, 0, 0], ["Ta", "1h", 0.5, 0.5, 0.5], ["F", "2i", 0.1674, 0.3322, 0.7555], ["F", "2i", 0.257, 0.8575, 0.2579], ["F", "2i", 0.3267, 0.7474, 0.7621]], "relaxed_in": "r²SCAN", "starting_structure": "a calculated one from the Alexandria database"}, "ground_state": {"method": "r²SCAN", "program": "dft", "energy_above_hull_meV_per_atom": 72, "magnetic_order": "ferromagnetic", "kind_of_order_is_decided_in_this_method": false}, "notes_on_the_results": {"notes": ["They are fitted to E = −Σ J e·e over pairs of unit vectors, so a positive J favours parallel spins. There are 7 couplings, out to 7.6 Å, which take in those of longer bonds. The fit misses the energies by 0.00 meV per spin, where those energies span 0.36 meV per spin. One of the orders lies 0.14 meV per spin below the calculated order.", "All of one atom's couplings add up to: Ta +0.14 meV.", "Cooled in UppASD, the model ends in another collinear order, 0.14 meV per spin below this order. That gain is 67.0% of the cooled state's energy. In that state the Ta–Ta pairs at 5.67 Å that are parallel in this order have a mean cosine of −1.00, and the Ta–Ta pairs at 5.69 Å that are parallel in this order have a mean cosine of −1.00.", "In a classical Monte Carlo (UppASD) the cooled state orders at 1.2 K, against 1.6 K in mean field. Since that state isn't the collinear order that was calculated, neither of its temperatures is given as a value.", "The remaining notes are on the crystal's structure and ground state.", "The magnetic order is undecided, since the lowest states are too close to rank with confidence.", "The gap depends on the order: in r²SCAN and on the same k-points, another state, with opposed spins and no net moment, has a gap that is 0.09 eV wider.", "Without a U, the gap in r²SCAN of a compound with moments on an open d shell can be several times too narrow."]}, "run_times": {"this_property": ["r²SCAN single point, 20 runs (spin-polarised): from 5 s (16 atoms, 48 k-points) to 12 s (32 atoms, 24 k-points) on 16 vCPUs, summing to 2.3 min.", "UppASD, classical Heisenberg Monte Carlo temperature scan with the model's ground state (1 spin and 7 couplings per cell, supercells of some thousands of spins): 32 s on 16 vCPUs (AMD EPYC).", "Together these used 45 vCPU-minutes."]}}